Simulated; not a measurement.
{"formula": "Fe2OF3", "space_group": "Amm2", "property": "magnetic ground state among collinear orders", "method": {"name": "r²SCAN+U (U = 2.5 eV on Fe)", "program": "dft", "known_error": "On oxides and halides with a U in our tests, it told rightly whether a magnet has a net moment or is an antiferromagnet in 158 of 184, missed measured ordered moments by 0.3 μB on average, and gave an order to 10 of 11 that really have none. Its competing phases and elements may have used one too. Put on one zero, their energies agreed within 0.13 meV per atom in nine of ten, but about one magnetic run in fifty ended in another state."}, "notes": ["The moments are spins alone, and a site's is that within a sphere whose radius is about 0.4 of its atom's shortest bond.", "A label such as Fe1 counts that element's sites, in the structure's order.", "In our tests on five chlorides and bromides, the gap in r²SCAN with a U was up to 1.5 eV too narrow. We have tested no fluoride, whose gap may be several eV too narrow."], "caution": "Some of these results are doubtful; see the notes after them.", "structure": {"cell": {"a": 3.099, "b": 6.84, "c": 6.568}, "sites": [["Fe", "2a", 0, 0, 0], ["Fe", "2b", 0.5, 0, 0.4594], ["O", "2a", 0, 0, 0.2927], ["F", "2a", 0, 0, 0.6869], ["F", "4e", 0.5, 0.2115, 0.9887]], "relaxed_in": "r²SCAN+U (U = 2.5 eV on Fe)", "starting_structure": "a calculated one from the Alexandria database"}, "values": {"magnetic_order": "ferrimagnetic", "kind_of_order_is_decided_in_this_method": true, "net_moment_μB_per_formula_unit": 1.0, "magnetisation_T": 0.17, "site_moments_μB": {"Fe1": -3.32, "Fe2": 3.93, "O": 0.27, "F1": 0.05}, "list_of_orders": [{"order": "the ground state's order (spins opposed in none of the Fe1–Fe1 pairs at 3.11 Å, all of the Fe1–Fe2 pairs at 3.44 Å, all at 3.77 Å, all at 3.89 Å and none of the Fe1–Fe1 pairs at 4.76 Å)", "energy_meV_per_magnetic_atom": -101}, {"order": "spins opposed in all of the Fe1–Fe1 pairs at 3.11 Å, half of the Fe1–Fe2 pairs at 3.44 Å, half at 3.77 Å, half at 3.89 Å and none of the Fe1–Fe1 pairs at 4.76 Å", "energy_meV_per_magnetic_atom": -99}, {"order": "spins opposed in all of the Fe1–Fe1 pairs at 3.11 Å, half of the Fe1–Fe2 pairs at 3.44 Å, half at 3.77 Å, half at 3.89 Å and 1/4 of the Fe1–Fe1 pairs at 4.76 Å", "energy_meV_per_magnetic_atom": -99}, {"order": "parallel spins", "energy_meV_per_magnetic_atom": 0}]}, "ground_state": {"method": "r²SCAN+U", "program": "dft", "energy_above_hull_meV_per_atom": 29}, "notes_on_the_results": {"notes": ["By their coarse meshes of k-points, the list's energies can be several meV off.", "Spins are parallel out to 3.10 Å, and opposed in all of the Fe1–Fe2 pairs at 3.39 Å and in all at 3.76 Å.", "This is the lowest state found from 16 collinear starts. The list's distances and energies, per Fe, are from rougher runs with fewer k-points, on the structure relaxed from parallel spins. With the two compared states relaxed and with the full k-points, this state lies 109 meV per Fe below parallel spins. In rougher runs, whose k-points may differ, another magnetic order has nearly the lowest one's energy, and a gap in r²SCAN+U that is about 0.5 eV wider. The list leaves out further states, from −99 up.", "The electrons with a U may settle in several states, and this is the lowest that a search found in this cell."]}}